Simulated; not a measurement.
{"formula": "SrTi2Sb2O", "space_group": "P4/mmm", "property": "phonon-limited electrical resistivity", "method": {"name": "An attempt at harmonic phonons and their coupling to the electrons by linear response in r²SCAN, without spin–orbit coupling", "program": "dft", "known_error": "In our tests, several metals that have been made had an imaginary phonon in PBEsol, and of the 48 that didn't, three had one in r²SCAN."}, "notes": ["The run wasn't on the structure given, but on the one to which it relaxes again in r²SCAN without moments.", "The remaining notes are on the crystal's structure and ground state.", "r²SCAN can give a metal moments that are too large, or that the real one lacks, and can choose the wrong order."], "caution": "The crystal's structure or ground state is in some doubt; see the notes after the results.", "values": {"resistivity_300K_microohm_cm": null}, "structure": {"cell": {"a": 4.089, "c": 7.959}, "sites": [["Sr", "1a", 0, 0, 0], ["Ti", "2e", 0, 0.5, 0.5], ["Sb", "2h", 0.5, 0.5, 0.2455], ["O", "1b", 0, 0, 0.5]], "relaxed_in": "r²SCAN", "starting_structure": "a calculated one, made by putting other elements into a structure from the Materials Project or the Crystallography Open Database and relaxing it with the learned potential PET-OMat"}, "ground_state": {"method": "r²SCAN", "program": "dft", "energy_above_hull_meV_per_atom": 0, "magnetic_order": "antiferromagnetic"}, "notes_on_the_results": {"notes": ["No value is given. The ground state has moments, which a run in PBEsol didn't keep, and this calculation is of the crystal without them.", "In r²SCAN it has an imaginary harmonic phonon, of 8.5i meV at q = (0.5, 0, 0) in the reciprocal axes of the cell that is given. The crystal may distort, or be held by its atoms' own motion, or the functional may be wrong. In that phonon, Ti has 94% of the atoms' mean square displacement. That displacement is 100% in the plane of a and b. Of the mean square motion between Ti and its nearest neighbours (O), nearly all is across the bonds.", "The remaining notes are on the crystal's structure and ground state.", "In its magnetic order, a distortion shifts atoms by up to 0.03 Å, which is averaged out in the structure that is given.", "The ground state's bands, in r²SCAN, touch or overlap only slightly, and that functional can close a real gap.", "Spin–orbit coupling takes the ground state's density of states at the Fermi level from 0.10 to 0.14 per eV per atom."]}, "run_times": {"this_property": ["r²SCAN single point, 2 runs (6 atoms): 5 s (64 k-points) and 11 s (648 k-points) on 4 vCPUs (Intel Xeon).", "r²SCAN relaxation (6 atoms, 294 k-points, 5 steps): 14 s on 4 vCPUs (Intel Xeon).", "r²SCAN DFPT electron–phonon coupling with its ground state, Boltzmann resistivity and Eliashberg equations, stopped early after an imaginary phonon (6 atoms, 216 k-points, 8-point q-mesh): 2.8 min on 16 vCPUs (Intel Xeon).", "Together these used 47 vCPU-minutes."]}}